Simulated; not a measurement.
{"material": "amorphous Zr₀.₈Y₀.₂O₁.₉ on Si", "family": "amorphous insulators on silicon, germanium and other cubic channels", "design": {"channel": "Si", "host": "Zr", "guest": "Y", "share": 0.2, "nitrogen": 0}, "what": "one periodic stack of amorphous Zr₀.₈Y₀.₂O₁.₉ and Si(001), with two interfaces", "formula": "Y8Zr32O92Si88", "method": "A stack is periodic, with two abrupt interfaces on Si(001), and has no native oxide, interlayer, hydrogen or fixed charge. The insulator has just enough extra anions to take the electrons of the faces' cut bonds. The insulator was melted and quenched between the faces by the learned potential PET-MAD, with every mass set to 25 u, under restraints that keep the channel whole, its back bonds free of anions, the anions apart and the film unpolarised. Then r²SCAN relaxed it for up to about eight steps at one k-point, with the channel's inner planes held, and lined up the two sides by the potentials at their atoms. The insulator's edges are medians over 6 cells of the glass alone, which PET-MAD quenched and r²SCAN relaxed. They are from PBE0 with 1/ε∞ of exact exchange, in one snapshot of PET-MAD's zero-point and 300 K vibrations. The channel's edges are HSE06's at r²SCAN's lattice, with the valence edge raised as spin–orbit coupling raises r²SCAN's. The code is our DFT code, but for the channel's lattice and spin–orbit shift and the glass's ε∞, which are VASP's.", "check_against_measurements": {"summary": "This method failed its check, against internal photoemission from one group on 12 channels and photoemission from seven groups on silicon. Between channels, a change in the insulator's conduction edge over the channel's valence edge was 0.68 eV off (root mean square), where 0.5 was allowed and predicting no change gives 0.70. A change of insulator was 0.69 eV off for electrons, against 0.64, and 0.87 for holes, against 0.92. Without silica, both were about twice as far off as predicting no change. Against internal photoemission, the conduction edges of insulators other than silica lay 0.5 eV too low on silicon, on average, and 0.5 eV too high on germanium. Barriers for holes were 0.7 eV too high on average, and Al₂O₃'s and HfO₂'s on silicon 0.9 to 2.3 eV too high. Nine of the alloy channels weren't compared, SiGe among them. The channel's gap, which the barrier for electrons subtracts, is unchecked, as are the density, the permittivity and the bonds.", "properties": {}}, "caveats": ["The potential feels no long-range field, and it sets where the ions near the interface end up, and so the interface's dipole. Melting eight pairs again in r²SCAN moved their mean barriers by up to 0.7 eV, and the standard errors leave that out.", "A stack has a gap if r²SCAN gives it over 0.3 eV at its one k-point. The others are averaged in, and the mean is unsound if they are the majority.", "By our own rule, a cell is partly crystallised if its cations' strongest Bragg peak is over half a perfect crystal's. Glassy ones have 0.15 to 0.4 of it, and some lie between.", "The hybrid's gaps of these glasses can miss those of real films by about 2 eV either way. Silica's is 9.9 eV against a measured 8.9 (Afanas'ev and Stesmans, 2000)."], "why_null": "On silicon, melts by this potential put the conduction edges of Al₂O₃, AlN and ZrO₂ 0.9 to 1.7 eV below those from internal photoemission, so such melts' barriers are left null where the cations are mostly Al or mostly Zr.", "against_photoemission": "This very pair wasn't compared. In the check's ZrO₂ on Si, the insulator's conduction edge over the channel's valence edge is 0.57 eV below the median of 3 series of measurements (whose values span 1.0 eV), and the barrier for holes is 0.30 eV above the median of 3 series of measurements (whose values span 0.6 eV). This design may miss by another amount.", "this_stack": {"electron_barrier_ev": null, "hole_barrier_ev": null, "r2scan_gap_at_one_k_point_ev": 1.201}, "mean_of_all_stacks": {"electron_barrier_ev": null, "hole_barrier_ev": null, "percent_with_a_gap": 100.0}, "partly_crystallised": false, "strongest_bragg_peak_of_the_cations": 0.272, "mean_atom_of_the_channel_faces": {"bonds_to_insulator_anions": 2.062, "bonds_to_insulator_cations": 0.0, "bonds_along_the_face": 0.0, "share_with_under_four_bonds": 0.0}, "largest_force_left_ev_angstrom": 0.075, "quench_ps": 13.8, "structure_from_learned_potential": {"lattice_angstrom": [[10.88, 0.0, 0.0], [0.0, 10.88, 0.0], [0.0, 0.0, 30.682]], "sites_fractional": [["Si", 0.9822, 0.9581, 0.4547], ["Si", 0.274, 0.2727, 0.4441], ["Si", 0.9615, 0.4886, 0.4397], ["Si", 0.2778, 0.7691, 0.4422], ["Si", 0.4693, 0.9959, 0.4457], ["Si", 0.7679, 0.2683, 0.4408], ["Si", 0.4746, 0.4905, 0.4428], ["Si", 0.7629, 0.7635, 0.4431], ["Si", 0.1211, 0.3784, 0.4022], ["Si", 0.3703, 0.1296, 0.3974], ["Si", 0.1234, 0.8721, 0.4025], ["Si", 0.3765, 0.6282, 0.3963], ["Si", 0.6233, 0.3793, 0.4], ["Si", 0.8825, 0.1149, 0.4054], ["Si", 0.622, 0.8849, 0.4034], ["Si", 0.8654, 0.6296, 0.3947], ["Si", 0.0009, 0.2455, 0.3576], ["Si", 0.2439, 0.9998, 0.3556], ["Si", 0.0024, 0.7509, 0.3548], ["Si", 0.2466, 0.5, 0.3552], ["Si", 0.5012, 0.2515, 0.3548], ["Si", 0.7516, 0.0018, 0.3572], ["Si", 0.5056, 0.7556, 0.3554], ["Si", 0.7443, 0.4996, 0.3531], ["Si", 0.125, 0.125, 0.3103], ["Si", 0.375, 0.375, 0.3103], ["Si", 0.125, 0.625, 0.3103], ["Si", 0.375, 0.875, 0.3103], ["Si", 0.625, 0.125, 0.3103], ["Si", 0.875, 0.375, 0.3103], ["Si", 0.625, 0.625, 0.3103], ["Si", 0.875, 0.875, 0.3103], ["Si", 0.0, 0.0, 0.2659], ["Si", 0.25, 0.25, 0.2659], ["Si", 0.0, 0.5, 0.2659], ["Si", 0.25, 0.75, 0.2659], ["Si", 0.5, 0.0, 0.2659], ["Si", 0.75, 0.25, 0.2659], ["Si", 0.5, 0.5, 0.2659], ["Si", 0.75, 0.75, 0.2659], ["Si", 0.125, 0.375, 0.2216], ["Si", 0.375, 0.125, 0.2216], ["Si", 0.125, 0.875, 0.2216], ["Si", 0.375, 0.625, 0.2216], ["Si", 0.625, 0.375, 0.2216], ["Si", 0.875, 0.125, 0.2216], ["Si", 0.625, 0.875, 0.2216], ["Si", 0.875, 0.625, 0.2216], ["Si", 0.0, 0.25, 0.1773], ["Si", 0.25, 0.0, 0.1773], ["Si", 0.0, 0.75, 0.1773], ["Si", 0.25, 0.5, 0.1773], ["Si", 0.5, 0.25, 0.1773], ["Si", 0.75, 0.0, 0.1773], ["Si", 0.5, 0.75, 0.1773], ["Si", 0.75, 0.5, 0.1773], ["Si", 0.125, 0.125, 0.133], ["Si", 0.375, 0.375, 0.133], ["Si", 0.125, 0.625, 0.133], ["Si", 0.375, 0.875, 0.133], ["Si", 0.625, 0.125, 0.133], ["Si", 0.875, 0.375, 0.133], ["Si", 0.625, 0.625, 0.133], ["Si", 0.875, 0.875, 0.133], ["Si", 0.0008, 0.9998, 0.0883], ["Si", 0.2525, 0.2501, 0.0862], ["Si", 0.0046, 0.4982, 0.0858], ["Si", 0.2566, 0.7442, 0.0894], ["Si", 0.5, 0.002, 0.0895], ["Si", 0.7456, 0.2546, 0.0896], ["Si", 0.5015, 0.4994, 0.0851], ["Si", 0.7573, 0.7437, 0.0873], ["Si", 0.1279, 0.3718, 0.0382], ["Si", 0.392, 0.1361, 0.0436], ["Si", 0.1367, 0.8738, 0.0471], ["Si", 0.378, 0.6285, 0.0394], ["Si", 0.6292, 0.3737, 0.0397], ["Si", 0.8707, 0.1298, 0.0476], ["Si", 0.6306, 0.8754, 0.048], ["Si", 0.8893, 0.6296, 0.0387], ["Si", 0.9761, 0.2546, 0.9979], ["Si", 0.2786, 0.9874, 0.0059], ["Si", 0.044, 0.7433, 0.9964], ["Si", 0.2348, 0.521, 0.9933], ["Si", 0.5583, 0.225, 0.9843], ["Si", 0.7396, 0.0117, 0.0037], ["Si", 0.4905, 0.7852, 0.0004], ["Si", 0.7869, 0.4779, 0.997], ["O", 0.992, 0.5868, 0.619], ["O", 0.495, 0.9635, 0.8088], ["O", 0.0075, 0.1682, 0.7689], ["O", 0.1428, 0.6369, 0.9747], ["Zr", 0.9327, 0.4874, 0.839], ["O", 0.3577, 0.1118, 0.6117], ["O", 0.1717, 0.3072, 0.6603], ["O", 0.5601, 0.3082, 0.8615], ["O", 0.1325, 0.4779, 0.5487], ["O", 0.8865, 0.6218, 0.7944], ["O", 0.8836, 0.2612, 0.6882], ["Zr", 0.1881, 0.2411, 0.8329], ["Zr", 0.9164, 0.7868, 0.8309], ["O", 0.2889, 0.4622, 0.948], ["Zr", 0.1926, 0.8559, 0.5398], ["O", 0.7086, 0.6648, 0.7355], ["Y", 0.8982, 0.4037, 0.6355], ["Zr", 0.9492, 0.3453, 0.7392], ["O", 0.5294, 0.9628, 0.7195], ["Zr", 0.3681, 0.0336, 0.9174], ["O", 0.4238, 0.3888, 0.6602], ["Zr", 0.0145, 0.0071, 0.7341], ["O", 0.5963, 0.4346, 0.7318], ["O", 0.0085, 0.637, 0.8667], ["Zr", 0.6551, 0.6649, 0.908], ["O", 0.4374, 0.2285, 0.9508], ["O", 0.3036, 0.3975, 0.8482], ["O", 0.0346, 0.7481, 0.557], ["O", 0.2908, 0.7247, 0.5727], ["O", 0.9991, 0.1622, 0.9569], ["O", 0.0816, 0.7724, 0.6853], ["O", 0.0663, 0.1483, 0.8634], ["O", 0.8687, 0.8598, 0.461], ["O", 0.5319, 0.5043, 0.9079], ["O", 0.9866, 0.5567, 0.4851], ["O", 0.8412, 0.7513, 0.6602], ["O", 0.0237, 0.0565, 0.6708], ["Zr", 0.3674, 0.017, 0.7524], ["Zr", 0.4219, 0.7136, 0.6183], ["O", 0.0305, 0.8265, 0.9519], ["O", 0.528, 0.1689, 0.7651], ["Zr", 0.488, 0.2889, 0.7127], ["O", 0.3, 0.9966, 0.5391], ["O", 0.0731, 0.3856, 0.812], ["Y", 0.6726, 0.5447, 0.7883], ["O", 0.7481, 0.531, 0.9479], ["O", 0.8297, 0.377, 0.7891], ["O", 0.8355, 0.1699, 0.598], ["O", 0.8663, 0.3413, 0.8765], ["Zr", 0.6982, 0.3858, 0.9002], ["Zr", 0.2456, 0.4597, 0.6927], ["O", 0.6502, 0.4309, 0.5482], ["O", 0.5622, 0.7684, 0.5713], ["O", 0.4748, 0.609, 0.802], ["O", 0.7849, 0.6591, 0.57], ["O", 0.3362, 0.3893, 0.7458], ["Zr", 0.402, 0.3738, 0.9065], ["Zr", 0.6616, 0.9983, 0.7638], ["Y", 0.3124, 0.5412, 0.5332], ["Zr", 0.626, 0.6143, 0.5364], ["Y", 0.9193, 0.678, 0.7235], ["Zr", 0.9679, 0.5782, 0.5507], ["O", 0.7887, 0.7904, 0.8867], ["O", 0.0361, 0.8831, 0.8685], ["O", 0.2324, 0.7163, 0.4893], ["Y", 0.1551, 0.7464, 0.8975], ["O", 0.6155, 0.0851, 0.9864], ["O", 0.3505, 0.8255, 0.7649], ["O", 0.698, 0.2302, 0.4849], ["O", 0.2384, 0.2188, 0.4924], ["O", 0.7364, 0.5432, 0.859], ["Y", 0.8843, 0.1842, 0.8326], ["O", 0.5669, 0.7401, 0.958], ["O", 0.3571, 0.1336, 0.698], ["O", 0.0704, 0.4656, 0.7168], ["O", 0.4886, 0.0779, 0.4892], ["O", 0.3749, 0.88, 0.4547], ["Y", 0.0688, 0.3011, 0.5259], ["Zr", 0.9655, 0.0485, 0.5667], ["Zr", 0.4952, 0.1556, 0.8324], ["O", 0.5937, 0.1801, 0.6729], ["O", 0.488, 0.5594, 0.4902], ["O", 0.876, 0.3697, 0.455], ["Zr", 0.5188, 0.3735, 0.5984], ["O", 0.7464, 0.8741, 0.8065], ["Zr", 0.1817, 0.138, 0.6404], ["O", 0.8469, 0.4982, 0.6989], ["O", 0.561, 0.7785, 0.8661], ["O", 0.3675, 0.3883, 0.4565], ["O", 0.5757, 0.2076, 0.5708], ["Zr", 0.713, 0.7972, 0.6128], ["O", 0.5907, 0.6864, 0.6505], ["O", 0.7048, 0.6864, 0.4828], ["O", 0.1111, 0.9365, 0.5973], ["O", 0.2199, 0.0296, 0.9581], ["O", 0.5388, 0.0447, 0.8889], ["O", 0.6899, 0.4232, 0.6345], ["O", 0.8899, 0.3728, 0.9837], ["O", 0.334, 0.1812, 0.8785], ["Zr", 0.7525, 0.2673, 0.5454], ["O", 0.096, 0.181, 0.5836], ["Zr", 0.0024, 0.7811, 0.6232], ["O", 0.8665, 0.9124, 0.5989], ["Zr", 0.3968, 0.1523, 0.5405], ["O", 0.8252, 0.9634, 0.964], ["O", 0.0435, 0.9669, 0.5045], ["Zr", 0.6831, 0.9408, 0.865], ["O", 0.914, 0.17, 0.5205], ["O", 0.3724, 0.3374, 0.5571], ["O", 0.319, 0.8876, 0.8809], ["O", 0.2385, 0.6127, 0.7447], ["O", 0.3093, 0.1402, 0.7982], ["Y", 0.7854, 0.0967, 0.6599], ["Zr", 0.4095, 0.7898, 0.8282], ["O", 0.3699, 0.8619, 0.6601], ["Zr", 0.6691, 0.5467, 0.6853], ["O", 0.6604, 0.2847, 0.9501], ["Zr", 0.9701, 0.0023, 0.925], ["O", 0.2669, 0.6693, 0.8405], ["O", 0.8375, 0.0408, 0.8815], ["O", 0.1971, 0.9628, 0.7282], ["O", 0.6375, 0.9599, 0.6337], ["O", 0.6898, 0.1043, 0.8205], ["O", 0.8974, 0.3954, 0.5608], ["O", 0.3908, 0.8944, 0.9818], ["Zr", 0.4784, 0.0316, 0.6552], ["O", 0.9772, 0.8494, 0.7697], ["Zr", 0.3133, 0.5292, 0.7974], ["O", 0.8126, 0.0203, 0.7282], ["Zr", 0.256, 0.7715, 0.7079], ["O", 0.3051, 0.624, 0.6637], ["O", 0.4656, 0.5525, 0.5827]]}, "structure_after_r2scan": {"lattice_angstrom": [[10.88, 0.0, 0.0], [0.0, 10.88, 0.0], [0.0, 0.0, 30.682]], "sites_fractional": [["Si", 0.9822, 0.9531, 0.4542], ["Si", 0.2735, 0.2708, 0.444], ["Si", 0.9616, 0.4872, 0.4398], ["Si", 0.2792, 0.7657, 0.4415], ["Si", 0.4699, 0.992, 0.445], ["Si", 0.7703, 0.2662, 0.4411], ["Si", 0.4744, 0.4869, 0.4422], ["Si", 0.7622, 0.7606, 0.4432], ["Si", 0.1208, 0.3775, 0.4027], ["Si", 0.3711, 0.1284, 0.3977], ["Si", 0.1238, 0.869, 0.4026], ["Si", 0.3779, 0.6256, 0.3959], ["Si", 0.6245, 0.3762, 0.4004], ["Si", 0.8838, 0.1129, 0.4057], ["Si", 0.6227, 0.8826, 0.4035], ["Si", 0.8647, 0.6272, 0.3948], ["Si", 0.0001, 0.245, 0.3575], ["Si", 0.2438, 0.9992, 0.3556], ["Si", 0.0013, 0.7495, 0.3546], ["Si", 0.2467, 0.4987, 0.355], ["Si", 0.501, 0.2507, 0.3547], ["Si", 0.752, 0.0007, 0.3571], ["Si", 0.5057, 0.7551, 0.3551], ["Si", 0.7433, 0.4983, 0.353], ["Si", 0.125, 0.125, 0.3103], ["Si", 0.375, 0.375, 0.3103], ["Si", 0.125, 0.625, 0.3103], ["Si", 0.375, 0.875, 0.3103], ["Si", 0.625, 0.125, 0.3103], ["Si", 0.875, 0.375, 0.3103], ["Si", 0.625, 0.625, 0.3103], ["Si", 0.875, 0.875, 0.3103], ["Si", 0.0, 0.0, 0.2659], ["Si", 0.25, 0.25, 0.2659], ["Si", 0.0, 0.5, 0.2659], ["Si", 0.25, 0.75, 0.2659], ["Si", 0.5, 0.0, 0.2659], ["Si", 0.75, 0.25, 0.2659], ["Si", 0.5, 0.5, 0.2659], ["Si", 0.75, 0.75, 0.2659], ["Si", 0.125, 0.375, 0.2216], ["Si", 0.375, 0.125, 0.2216], ["Si", 0.125, 0.875, 0.2216], ["Si", 0.375, 0.625, 0.2216], ["Si", 0.625, 0.375, 0.2216], ["Si", 0.875, 0.125, 0.2216], ["Si", 0.625, 0.875, 0.2216], ["Si", 0.875, 0.625, 0.2216], ["Si", 0.0, 0.25, 0.1773], ["Si", 0.25, 0.0, 0.1773], ["Si", 0.0, 0.75, 0.1773], ["Si", 0.25, 0.5, 0.1773], ["Si", 0.5, 0.25, 0.1773], ["Si", 0.75, 0.0, 0.1773], ["Si", 0.5, 0.75, 0.1773], ["Si", 0.75, 0.5, 0.1773], ["Si", 0.125, 0.125, 0.133], ["Si", 0.375, 0.375, 0.133], ["Si", 0.125, 0.625, 0.133], ["Si", 0.375, 0.875, 0.133], ["Si", 0.625, 0.125, 0.133], ["Si", 0.875, 0.375, 0.133], ["Si", 0.625, 0.625, 0.133], ["Si", 0.875, 0.875, 0.133], ["Si", 0.0006, 0.9987, 0.0889], ["Si", 0.2504, 0.2506, 0.0859], ["Si", 0.0033, 0.4978, 0.086], ["Si", 0.2558, 0.7439, 0.0897], ["Si", 0.4993, 0.0013, 0.0896], ["Si", 0.7453, 0.255, 0.0903], ["Si", 0.5018, 0.4993, 0.086], ["Si", 0.7553, 0.746, 0.0865], ["Si", 0.1228, 0.3704, 0.0377], ["Si", 0.3824, 0.1277, 0.043], ["Si", 0.1298, 0.8677, 0.0474], ["Si", 0.3767, 0.6266, 0.0403], ["Si", 0.6232, 0.3694, 0.0411], ["Si", 0.8702, 0.1279, 0.0491], ["Si", 0.6287, 0.8792, 0.0461], ["Si", 0.8848, 0.6251, 0.0383], ["Si", 0.9681, 0.2518, 0.9983], ["Si", 0.267, 0.9781, 0.0049], ["Si", 0.0408, 0.7342, 0.997], ["Si", 0.2363, 0.5159, 0.9946], ["Si", 0.5278, 0.2202, 0.9896], ["Si", 0.7386, 0.0201, 0.0031], ["Si", 0.4861, 0.7833, 0.0013], ["Si", 0.7769, 0.4723, 0.9989], ["O", 0.9952, 0.5767, 0.6192], ["O", 0.4906, 0.9546, 0.8086], ["O", 0.9998, 0.157, 0.7701], ["O", 0.1428, 0.6301, 0.9751], ["Zr", 0.9275, 0.4767, 0.8411], ["O", 0.3607, 0.0977, 0.6115], ["O", 0.1813, 0.2958, 0.657], ["O", 0.563, 0.295, 0.862], ["O", 0.1318, 0.4693, 0.5448], ["O", 0.8802, 0.6135, 0.7966], ["O", 0.8766, 0.2519, 0.689], ["Zr", 0.1876, 0.2322, 0.8335], ["Zr", 0.9131, 0.7775, 0.8334], ["O", 0.2966, 0.453, 0.9507], ["Zr", 0.193, 0.8449, 0.5395], ["O", 0.7027, 0.653, 0.7362], ["Y", 0.9025, 0.3959, 0.6368], ["Zr", 0.943, 0.334, 0.7402], ["O", 0.5273, 0.9509, 0.7203], ["Zr", 0.3613, 0.0246, 0.9176], ["O", 0.4318, 0.381, 0.6609], ["Zr", 0.0131, 0.9972, 0.7348], ["O", 0.5988, 0.4196, 0.7336], ["O", 0.0052, 0.6268, 0.8679], ["Zr", 0.6426, 0.657, 0.9084], ["O", 0.4097, 0.1943, 0.9529], ["O", 0.3062, 0.3859, 0.849], ["O", 0.0362, 0.7383, 0.5578], ["O", 0.2913, 0.7147, 0.573], ["O", 0.9966, 0.1604, 0.9574], ["O", 0.0778, 0.7627, 0.6865], ["O", 0.0659, 0.1414, 0.8655], ["O", 0.8664, 0.8584, 0.4613], ["O", 0.5256, 0.5069, 0.9008], ["O", 0.9805, 0.5613, 0.4847], ["O", 0.84, 0.7407, 0.6607], ["O", 0.0256, 0.051, 0.6719], ["Zr", 0.3644, 0.0064, 0.7526], ["Zr", 0.4208, 0.7013, 0.6191], ["O", 0.0246, 0.8162, 0.9523], ["O", 0.5279, 0.1576, 0.7654], ["Zr", 0.4885, 0.2771, 0.7135], ["O", 0.2975, 0.9883, 0.5384], ["O", 0.069, 0.3753, 0.8147], ["Y", 0.6686, 0.5342, 0.79], ["O", 0.7361, 0.5267, 0.95], ["O", 0.8264, 0.3703, 0.7912], ["O", 0.837, 0.1579, 0.5979], ["O", 0.8578, 0.3297, 0.8792], ["Zr", 0.6908, 0.3828, 0.9026], ["Zr", 0.2486, 0.4463, 0.6925], ["O", 0.6517, 0.4239, 0.5489], ["O", 0.5624, 0.7591, 0.5722], ["O", 0.4706, 0.5993, 0.8019], ["O", 0.7858, 0.65, 0.5704], ["O", 0.3383, 0.3771, 0.7456], ["Zr", 0.4083, 0.3565, 0.9106], ["Zr", 0.66, 0.9882, 0.7639], ["Y", 0.3132, 0.5325, 0.5317], ["Zr", 0.6259, 0.6079, 0.5362], ["Y", 0.9076, 0.6775, 0.7258], ["Zr", 0.9673, 0.5691, 0.5501], ["O", 0.7833, 0.7795, 0.8863], ["O", 0.0355, 0.8731, 0.8696], ["O", 0.2352, 0.7111, 0.489], ["Y", 0.1533, 0.7362, 0.8981], ["O", 0.6318, 0.1099, 0.982], ["O", 0.3459, 0.8149, 0.7653], ["O", 0.6993, 0.2281, 0.4853], ["O", 0.241, 0.2128, 0.4923], ["O", 0.7356, 0.5298, 0.8612], ["Y", 0.8823, 0.1744, 0.835], ["O", 0.5572, 0.7365, 0.9578], ["O", 0.3559, 0.121, 0.6978], ["O", 0.0743, 0.4354, 0.7158], ["O", 0.4917, 0.0701, 0.4896], ["O", 0.3764, 0.8758, 0.4547], ["Y", 0.0701, 0.289, 0.5255], ["Zr", 0.9653, 0.0373, 0.5665], ["Zr", 0.4933, 0.1453, 0.8326], ["O", 0.5939, 0.1667, 0.6741], ["O", 0.4905, 0.5548, 0.4898], ["O", 0.8787, 0.3668, 0.4563], ["Zr", 0.52, 0.3648, 0.5977], ["O", 0.7427, 0.8646, 0.8065], ["Zr", 0.1837, 0.1249, 0.6396], ["O", 0.849, 0.4915, 0.7006], ["O", 0.5565, 0.7725, 0.8656], ["O", 0.3644, 0.3885, 0.4575], ["O", 0.5781, 0.1993, 0.5713], ["Zr", 0.7126, 0.7864, 0.6133], ["O", 0.5908, 0.6714, 0.6508], ["O", 0.7056, 0.6839, 0.4836], ["O", 0.1106, 0.9268, 0.5978], ["O", 0.2056, 0.011, 0.9562], ["O", 0.5338, 0.0324, 0.8891], ["O", 0.6952, 0.4116, 0.6355], ["O", 0.8679, 0.3583, 0.9817], ["O", 0.3336, 0.1697, 0.8771], ["Zr", 0.754, 0.259, 0.5458], ["O", 0.0972, 0.1689, 0.583], ["Zr", 0.002, 0.7701, 0.6239], ["O", 0.8665, 0.9012, 0.5994], ["Zr", 0.3971, 0.1417, 0.5402], ["O", 0.8253, 0.9638, 0.9648], ["O", 0.0432, 0.9589, 0.5045], ["Zr", 0.6806, 0.9319, 0.8653], ["O", 0.9138, 0.1611, 0.5205], ["O", 0.3731, 0.3271, 0.558], ["O", 0.315, 0.8735, 0.8808], ["O", 0.2342, 0.5982, 0.7444], ["O", 0.3059, 0.1317, 0.7971], ["Y", 0.7844, 0.0869, 0.6599], ["Zr", 0.4039, 0.7802, 0.8286], ["O", 0.369, 0.8501, 0.6606], ["Zr", 0.6677, 0.5317, 0.6862], ["O", 0.5758, 0.3253, 0.9503], ["Zr", 0.9743, 0.996, 0.9269], ["O", 0.2609, 0.6585, 0.8398], ["O", 0.8397, 0.0266, 0.8816], ["O", 0.1939, 0.9514, 0.7294], ["O", 0.6379, 0.9484, 0.6344], ["O", 0.688, 0.0934, 0.8212], ["O", 0.9001, 0.386, 0.562], ["O", 0.3855, 0.8915, 0.9823], ["Zr", 0.4786, 0.0188, 0.6557], ["O", 0.9736, 0.8405, 0.7716], ["Zr", 0.3103, 0.5174, 0.7989], ["O", 0.8108, 0.0043, 0.7273], ["Zr", 0.2528, 0.7583, 0.7089], ["O", 0.3054, 0.613, 0.6643], ["O", 0.465, 0.5432, 0.5819]]}, "definitions": "The barrier for holes is the channel's valence edge less the insulator's, and that for electrons is the insulator's conduction edge less the channel's. By our own rule, the glass's valence edge passes over one filled level for every 20 anions, which in oxides usually puts it 0.2 to 0.7 eV under the highest, and with nitrogen can put it further. Its conduction edge passes over up to as many empty levels that are spread over fewer than ten atoms.", "run_times": ["r²SCAN and HSE06 on the channel's crystal in our DFT code (8 atoms): 26 s on 16 vCPUs (Intel Xeon).", "melt, quench and vibrations of the glass with PET-MAD, 6 runs (87 atoms): 726 to 2,023 s each on 4 vCPUs (AMD EPYC, Intel Xeon).", "r²SCAN relaxation of the glass in our DFT code, 6 runs (87 atoms): 100 to 357 s each on 16 vCPUs (AMD EPYC, Intel Xeon).", "levels of the glass in our DFT code, once with HSE06 and twice with dielectric-dependent PBE0, 6 runs (87 atoms): 132 to 382 s each on 16 vCPUs (AMD EPYC).", "melt and quench of the insulator on the channel with PET-MAD, 10 runs (220 atoms): 819 to 1,612 s each on 16 vCPUs (AMD EPYC, Intel Xeon).", "r²SCAN relaxation of the stack in our DFT code, 10 runs (220 atoms): 90 to 190 s each on 16 vCPUs (AMD EPYC, Intel Xeon)."]}